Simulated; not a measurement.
{"formula": "Rh", "space_group": "Fm-3m", "property": "sound speeds, the Debye temperature, and rough estimates of the thermal conductivity", "method": {"name": "Christoffel's equation for sound, starting from the crystal as relaxed in optB86b-vdW", "program": "VASP 6.6.1", "run_in": "optB86b-vdW", "by_quantity": ["Debye temperature, longitudinal speed of sound, transverse speed of sound: optB86b-vdW, from the elastic constants"], "in_general": "The elastic constants, from strained cells in the ground state's own method, give the speeds and the Debye temperature. Cahill's model gives the conductivity of a glass, and Slack's formula a rough one for the crystal, with no scattering calculated and the anharmonicity guessed from Poisson's ratio. In our test on 51 measured crystals, with r²SCAN's elastic constants, Slack's was typically off by a factor of 2.6, either way. The ground state's own program gives the stresses. Our own scripts fit the elastic constants to them, and apply the published formulas."}, "values": {"longitudinal_sound_speed_of_a_polycrystal_in_km/s": 6.31, "shear_sound_speed_of_a_polycrystal_in_km/s": 3.61, "Debye_mean_of_the_sound_speeds_in_km/s": 3.99, "highest_sound_speed_in_any_direction_in_km/s": 6.59, "lowest_sound_speed_in_any_direction_in_km/s": 3.12, "acoustic_impedance_of_a_polycrystal_in_MRayl": 78.2, "Debye_temperature_from_the_elastic_constants_in_K": 496, "least_lattice_thermal_conductivity_at_300_K_by_Cahill's_model_in_W/(m_K)": 1.11, "lattice_thermal_conductivity_at_300_K_by_Slack's_formula_in_W/(m_K)": null}, "structure": {"cell": {"a": 3.806}, "sites": [["Rh", "4a", 0, 0, 0]], "relaxed_in": "optB86b-vdW", "starting_structure": "a measured one from the Crystallography Open Database"}, "notes_on_the_results": {"notes": ["Sound, from the elastic constants by VASP's optB86b-vdW: in a polycrystal 6.31 km/s lengthwise and 3.61 in shear, from a bulk modulus of 278 GPa, a shear modulus of 162 GPa and a density of 12.40 g/cm³. Its acoustic impedance is 78.2 MRayl.", "The three waves' speeds in km/s are 5.95, 3.98 and 3.98 along a. Over all directions they range from 3.12 to 6.59.", "Debye temperature: 496 K, from a mean speed of 3.99 km/s, which is over the single crystal's directions and weights the slowest waves most.", "Cahill's model gives 1.11 W/(m K) at 300 K for the conductivity that its lattice would have as a glass, which is roughly the least that it could have.", "In optB86b-vdW it is a metal, whose electrons carry and scatter heat, so Slack's estimate is left out."]}, "run_times": {"this_calculation": ["The learned potential PET-OMat, finite-difference Hessian to precondition DFT's relaxation, 2 runs (1 atom): 1 to 2 s each on 4 vCPUs (Intel Xeon).", "VASP, optB86b-vdW relaxation in a fixed cell for the elastic constants, 2 runs (1 atom, 30×30×30 k-mesh, 1 step): 94 s to 1.9 min each on 16 vCPUs (AMD EPYC).", "Together these used 56 vCPU-minutes."]}}